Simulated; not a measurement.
{"formula": "Ba3Ag4Zn2", "space_group": "C2/m", "property": "plasma frequency and Fermi velocity", "method": {"name": "r²SCAN", "program": "The DFT code and BoltzTraP2 26.3.1", "known_error": "In our tests on 28 metals, its plasma frequencies missed the measured ones by 13% in the median and were mostly too high, most of all in the magnets Fe and FeSn, at 1.7 and 2.6 times the measured."}, "notes": ["BoltzTraP2 interpolated the bands from 1675 irreducible k-points. The sums over the Fermi surface are at 300 K, without spin–orbit coupling. The plasma frequency is Drude's, unscreened. All electrons are taken to have one mean free path λ, which isn't calculated. Correlations that make electrons heavier are left out."], "structure": {"cell": {"a": 12.274, "b": 4.714, "c": 9.378, "beta": 103.77}, "sites": [["Ba", "2a", 0, 0, 0], ["Ba", "4i", 0.3354, 0, 0.3312], ["Ag", "4i", 0.0612, 0, 0.3869], ["Ag", "4i", 0.283, 0, 0.9375], ["Zn", "4i", 0.3871, 0, 0.7173]], "relaxed_in": "r²SCAN", "starting_structure": "a calculated one from the Alexandria database"}, "values": {"plasma_frequency_eV": 3.67, "rms_fermi_velocity_1e5_m_per_s": 4.69, "resistivity_times_mean_free_path_1e-16_ohm_m2": 19.0, "lowest_plasma_frequency_eV": 3.14, "highest_plasma_frequency_eV": 4.0, "resistivity_times_mean_free_path_along_best_axis_1e-16_ohm_m2": 16.9, "resistivity_times_mean_free_path_along_worst_axis_1e-16_ohm_m2": 23.1}, "ground_state": {"method": "r²SCAN", "program": "dft", "energy_above_hull_meV_per_atom": 15, "magnetic_order": "none"}, "notes_on_the_results": {"notes": ["The plasma frequency is 4.00 eV along b, 3.81 at 21° from [10−1] and 3.14 at 5° from [101], with a root mean square of 3.67. On their own k-mesh, these sums have 0.69 states per eV and atom at the Fermi level.", "The resistivity times λ is 16.9 × 10⁻¹⁶ Ω m² along b, 18.1 at 14° from [10−1] and 23.1 at 2° from [101], with a harmonic mean of 19.0."]}, "run_times": {"this_property": ["r²SCAN single point with band energies, 8 runs (9 atoms, 200 k-points): from 11 s (bands at 86 k-points) to 35 s (bands at 838 k-points) on 16 vCPUs (AMD EPYC), summing to 3.1 min.", "BoltzTraP2, band interpolation and Boltzmann transport, 4 runs (9 atoms, 6 bands): from 5 s (86 irreducible k-points) to 15 s (1,675 irreducible k-points) on 4 vCPUs (Intel Xeon), summing to 32 s.", "Together these used 53 vCPU-minutes."]}}